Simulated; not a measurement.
{"formula": "InSnF5", "space_group": "Immm", "property": "band gap under pressure", "method": {"name": "r²SCAN, from cells of slightly less and more volume with the shape and atoms relaxed, at 0 K", "program": "dft", "known_error": "In our tests of r²SCAN on nine mostly stiff crystals without moments, the gap's dE/d ln V was on average 1.0 eV from the measured one and its dE/dP 7 meV per GPa, though a soft crystal's error per GPa can be many times that."}, "notes": ["The slopes leave out spin–orbit coupling, which can change them.", "The remaining notes are on the crystal's structure and ground state.", "The gap of a halide in r²SCAN is typically 25 to 35% too narrow, by our tests."], "structure": {"cell": {"a": 4.169, "b": 6.954, "c": 8.656}, "sites": [["In", "2a", 0, 0, 0], ["Sn", "2c", 0.5, 0.5, 0], ["F", "2b", 0, 0.5, 0.5], ["F", "4g", 0, 0.3009, 0], ["F", "4i", 0, 0, 0.2371]], "relaxed_in": "r²SCAN", "starting_structure": "a calculated one from the Alexandria database"}, "values": {"gap_slope_with_pressure_meV_per_GPa": -82.8, "gap_slope_with_log_volume_eV": 5.29, "least_direct_gap_slope_with_log_volume_eV": 2.42, "hydrostatic_bulk_modulus_GPa": 64.0}, "ground_state": {"method": "r²SCAN", "program": "dft", "energy_above_hull_meV_per_atom": 83, "band_gap_eV": 2.81, "band_gap_with_spin_orbit_eV": 2.78, "magnetic_order": "none"}, "notes_on_the_results": {"notes": ["With 2% less and more volume (steps of 0.02 in ln V), and the shape and atoms relaxed, the pressure changes by +1.34 and −1.22 GPa, which is a bulk modulus of 64.0 GPa. Each 1% of volume changes a by 0.16%, b by 0.61% and c by 0.24%.", "The r²SCAN gap changes by −107 meV when squeezed and by +105 meV when stretched, so dE/d ln V is 5.29 eV and dE/dP is −82.8 meV per GPa.", "The least direct gap changes by −49 meV when squeezed and by +48 meV when stretched, so its dE/d ln V is 2.42 eV and its dE/dP is −37.8 meV per GPa."]}, "run_times": {"this_property": ["r²SCAN relaxation in a fixed cell, 6 runs (7 atoms, 288 k-points): from 10 s (1 step) to 16 s (4 steps) on 4 vCPUs (AMD EPYC), summing to 74 s.", "r²SCAN single point with band energies, 3 runs (7 atoms, 80 k-points): from 9 s to 12 s (both of those: bands at 57 k-points) on 4 vCPUs (AMD EPYC), summing to 31 s.", "Together these used 7.0 vCPU-minutes."]}}